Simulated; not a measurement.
{"formula": "Ba2PdAu7", "space_group": "P-4m2", "property": "plasma frequency and Fermi velocity", "method": {"name": "r²SCAN", "program": "Our DFT code and BoltzTraP2 26.3.1", "known_error": "In our tests on 28 metals, its plasma frequencies missed the measured ones by 13% in the median and were mostly too high, most of all in the magnets Fe and FeSn, at 1.7 and 2.6 times the measured."}, "notes": ["BoltzTraP2 interpolated the bands from 98 irreducible k-points. The sums over the Fermi surface are at 300 K, without spin–orbit coupling. The plasma frequency is Drude's, unscreened. All electrons are taken to have one mean free path λ, which isn't calculated. Correlations that make electrons heavier are left out."], "structure": {"cell": {"a": 4.414, "c": 12.12}, "sites": [["Ba", "2g", 0, 0.5, 0.2452], ["Pd", "1a", 0, 0, 0], ["Au", "1b", 0.5, 0.5, 0], ["Au", "1c", 0.5, 0.5, 0.5], ["Au", "1d", 0, 0, 0.5], ["Au", "2g", 0, 0.5, 0.642], ["Au", "2g", 0, 0.5, 0.8618]], "relaxed_in": "r²SCAN", "starting_structure": "a calculated one from the Alexandria database"}, "values": {"plasma_frequency_eV": 3.21, "rms_fermi_velocity_1e5_m_per_s": 7.02, "resistivity_times_mean_free_path_1e-16_ohm_m2": 35.6, "lowest_plasma_frequency_eV": 2.9, "highest_plasma_frequency_eV": 3.35, "resistivity_times_mean_free_path_along_best_axis_1e-16_ohm_m2": 34.7, "resistivity_times_mean_free_path_along_worst_axis_1e-16_ohm_m2": 37.7}, "ground_state": {"method": "r²SCAN", "program": "our DFT code", "energy_above_hull_meV_per_atom": 65, "magnetic_order": "none"}, "repeats": [{"of": "a sum over the Fermi surface", "report": ["Fermi surface at 300 K, on the structure that our DFT code relaxed, by BoltzTraP2 on VASP's bands in r²SCAN without spin–orbit coupling.", "The plasma frequency is 3.35 eV in the ab plane and 2.93 along c, with a root mean square of 3.21. The root-mean-square velocity is 7.08 × 10⁵ m/s. On its own k-mesh and at 300 K, this sum has 0.19 states per eV and atom at the Fermi level.", "With one mean free path for all electrons, the resistivity times that path is 34.9 × 10⁻¹⁶ Ω m² in the ab plane and 37.4 along c, with a harmonic mean of 35.7.", "Each run chooses its own uniform k-mesh, which here has 864 points, so part of any difference from another run may be the mesh's."], "run_times": {"this_calculation": ["BoltzTraP2, band interpolation and Boltzmann transport, 2 runs (10 atoms): 4 s (4 bands, 45 irreducible k-points) and 4 s (6 bands, 98 irreducible k-points) on 4 vCPUs (Intel Xeon)."]}}], "notes_on_the_results": {"notes": ["The plasma frequency is 3.35 eV in the ab plane and 2.90 along c, with a root mean square of 3.21. On their own k-mesh, these sums have 0.19 states per eV and atom at the Fermi level.", "The resistivity times λ is 34.7 × 10⁻¹⁶ Ω m² in the ab plane and 37.7 along c, with a harmonic mean of 35.6."]}, "run_times": {"this_property": ["Our DFT code, r²SCAN single point with band energies (10 atoms, 196 k-points, bands at 45 k-points): 53 s on 4 vCPUs (Intel Xeon).", "Our DFT code, r²SCAN single point with band energies, 2 runs (10 atoms, 196 k-points): 9 s (bands at 98 k-points) and 38 s (bands at 320 k-points) on 16 vCPUs (AMD EPYC).", "BoltzTraP2, band interpolation and Boltzmann transport, 2 runs (10 atoms): 4 s (4 bands, 45 irreducible k-points) and 5 s (6 bands, 98 irreducible k-points) on 4 vCPUs (Intel Xeon).", "Together these used 17 vCPU-minutes."]}}